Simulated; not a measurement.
{"formula": "C16H6N4O4", "space_group": "P2_1", "property": "electric field gradients and quadrupole couplings", "method": {"name": "r²SCAN+rVV10", "program": "dft", "known_error": "In our tests on 74 crystals, 83 quadrupole couplings of various elements lay typically 10% from the measured ones, and within 25% four times in five, though small ones can be far off."}, "notes": ["The gradients are for atoms at rest. Vzz is the tensor's principal value of largest size. A coupling is the size of eQVzz/h, for the isotope's tabulated quadrupole moment Q (Stone, IAEA, INDC(NDS)-0833, 2021). A site's number counts its element's sites in the structure's order.", "Our tests had no ²H, and no ¹⁴N in a molecule. Where water or a CH₃, NH₃ or NH₄ group turns, a measured coupling is an average, and can be far smaller."], "caution": "The crystal's structure or ground state is in some doubt; see the notes after the results.", "values": {"sites": {"C1": {"Vzz_1e21_V_per_m2": 3.5, "asymmetry": 0.35}, "C2": {"Vzz_1e21_V_per_m2": 2.42, "asymmetry": 0.19}, "C3": {"Vzz_1e21_V_per_m2": 3.45, "asymmetry": 0.44}, "C4": {"Vzz_1e21_V_per_m2": 2.85, "asymmetry": 0.29}, "C5": {"Vzz_1e21_V_per_m2": 2.45, "asymmetry": 0.18}, "C6": {"Vzz_1e21_V_per_m2": 3.19, "asymmetry": 0.4}, "C7": {"Vzz_1e21_V_per_m2": -1.97, "asymmetry": 0.54}, "C8": {"Vzz_1e21_V_per_m2": -3.13, "asymmetry": 0.44}, "C9": {"Vzz_1e21_V_per_m2": -3.15, "asymmetry": 0.46}, "C10": {"Vzz_1e21_V_per_m2": 2.88, "asymmetry": 0.27}, "C11": {"Vzz_1e21_V_per_m2": -1.89, "asymmetry": 0.35}, "C12": {"Vzz_1e21_V_per_m2": 3.25, "asymmetry": 0.3}, "C13": {"Vzz_1e21_V_per_m2": -3.22, "asymmetry": 0.02}, "C14": {"Vzz_1e21_V_per_m2": 3.65, "asymmetry": 0.42}, "C15": {"Vzz_1e21_V_per_m2": 2.86, "asymmetry": 0.39}, "C16": {"Vzz_1e21_V_per_m2": -3.29, "asymmetry": 0.04}, "H1": {"Vzz_1e21_V_per_m2": 2.91, "asymmetry": 0.05, "isotope": "2H", "quadrupole_coupling_size_MHz": 0.201, "highest_NQR_line_MHz": 0.153}, "H2": {"Vzz_1e21_V_per_m2": 2.68, "asymmetry": 0.06, "isotope": "2H", "quadrupole_coupling_size_MHz": 0.185, "highest_NQR_line_MHz": 0.142}, "H3": {"Vzz_1e21_V_per_m2": 2.73, "asymmetry": 0.08, "isotope": "2H", "quadrupole_coupling_size_MHz": 0.189, "highest_NQR_line_MHz": 0.145}, "H4": {"Vzz_1e21_V_per_m2": 2.75, "asymmetry": 0.06, "isotope": "2H", "quadrupole_coupling_size_MHz": 0.19, "highest_NQR_line_MHz": 0.145}, "H5": {"Vzz_1e21_V_per_m2": 2.81, "asymmetry": 0.04, "isotope": "2H", "quadrupole_coupling_size_MHz": 0.194, "highest_NQR_line_MHz": 0.147}, "H6": {"Vzz_1e21_V_per_m2": 2.8, "asymmetry": 0.07, "isotope": "2H", "quadrupole_coupling_size_MHz": 0.193, "highest_NQR_line_MHz": 0.149}, "O1": {"Vzz_1e21_V_per_m2": -22.5, "asymmetry": 0.6, "isotope": "17O", "quadrupole_coupling_size_MHz": 13.9, "highest_NQR_line_MHz": 3.94}, "O2": {"Vzz_1e21_V_per_m2": -22.7, "asymmetry": 0.59, "isotope": "17O", "quadrupole_coupling_size_MHz": 14.0, "highest_NQR_line_MHz": 3.97}, "O3": {"Vzz_1e21_V_per_m2": -22.2, "asymmetry": 0.66, "isotope": "17O", "quadrupole_coupling_size_MHz": 13.8, "highest_NQR_line_MHz": 3.86}, "O4": {"Vzz_1e21_V_per_m2": -22.4, "asymmetry": 0.64, "isotope": "17O", "quadrupole_coupling_size_MHz": 13.9, "highest_NQR_line_MHz": 3.9}, "N1": {"Vzz_1e21_V_per_m2": -2.15, "asymmetry": 0.12, "Vzz_axis": "at 61° to its shortest bond (to O)", "isotope": "14N", "quadrupole_coupling_size_MHz": 1.06, "highest_NQR_line_MHz": 0.828}, "N2": {"Vzz_1e21_V_per_m2": -2.24, "asymmetry": 0.1, "Vzz_axis": "at 62° to its shortest bond (to O)", "isotope": "14N", "quadrupole_coupling_size_MHz": 1.11, "highest_NQR_line_MHz": 0.858}, "N3": {"Vzz_1e21_V_per_m2": -8.75, "asymmetry": 0.04, "Vzz_axis": "towards a neighbouring C", "isotope": "14N", "quadrupole_coupling_size_MHz": 4.32, "highest_NQR_line_MHz": 3.29}, "N4": {"Vzz_1e21_V_per_m2": -8.57, "asymmetry": 0.06, "Vzz_axis": "towards a neighbouring C", "isotope": "14N", "quadrupole_coupling_size_MHz": 4.23, "highest_NQR_line_MHz": 3.24}}}, "structure": {"cell": {"a": 3.67, "b": 8.433, "c": 20.164, "beta": 91.74}, "sites": [["C", "2a", 0.0025, 0, 0.1672], ["C", "2a", 0.017, 0.8674, 0.2103], ["C", "2a", 0.033, 0.9763, 0.5976], ["C", "2a", 0.0578, 0.5973, 0.2957], ["C", "2a", 0.0836, 0.2449, 0.6806], ["C", "2a", 0.0778, 0.4645, 0.3386], ["C", "2a", 0.1001, 0.3769, 0.7237], ["C", "2a", 0.1273, 0.9821, 0.1044], ["C", "2a", 0.1711, 0.1221, 0.5754], ["C", "2a", 0.156, 0.7192, 0.1865], ["C", "2a", 0.1741, 0.5882, 0.2298], ["C", "2a", 0.2024, 0.2541, 0.6145], ["C", "2a", 0.2457, 0.521, 0.6997], ["C", "2a", 0.2638, 0.838, 0.0798], ["C", "2a", 0.2745, 0.7086, 0.1204], ["C", "2a", 0.3243, 0.4433, 0.2076], ["H", "2a", 0.0224, 0.8757, 0.5646], ["H", "2a", 0.1037, 0.6133, 0.8169], ["H", "2a", 0.1842, 0.353, 0.3209], ["H", "2a", 0.3096, 0.3635, 0.5948], ["H", "2a", 0.3543, 0.8314, 0.0295], ["H", "2a", 0.3745, 0.5963, 0.102], ["O", "2a", 0.0422, 0.738, 0.9239], ["O", "2a", 0.1588, 0.0337, 0.4673], ["O", "2a", 0.2942, 0.1071, 0.0086], ["O", "2a", 0.4837, 0.2419, 0.4914], ["N", "2a", 0.1248, 0.1198, 0.0599], ["N", "2a", 0.2803, 0.1331, 0.5062], ["N", "2a", 0.3755, 0.6352, 0.679], ["N", "2a", 0.4556, 0.3257, 0.1911]], "relaxed_in": "r²SCAN+rVV10", "starting_structure": "a measured one from the Crystallography Open Database"}, "ground_state": {"method": "r²SCAN+rVV10", "program": "dft", "energy_above_hull_meV_per_atom": 483, "magnetic_order": "none"}, "notes_on_the_results": {"notes": ["By Löwdin's projections, N2's p orbital along the axis of Vzz holds 1.13 electrons, and the two across it 1.06 each on average; N3's p orbital along the axis of Vzz holds 1.49 electrons, and the two across it 1.08 each on average; N4's p orbital along the axis of Vzz holds 1.49 electrons, and the two across it 1.08 each on average. These counts move charge from anions to cations, so they compare only between sites with like neighbours, and to about 0.03 electron. In our tests such counts followed large changes of a gradient, but not always those of about 10%.", "The remaining notes are on the crystal's structure and ground state.", "In our tests on crystals of molecules, so narrow a gap in r²SCAN+rVV10 was typically 25 to 40% narrower than HSE06's, which may itself be too narrow."]}, "run_times": {"this_property": ["r²SCAN+rVV10 single point with electric field gradients (60 atoms, 60 k-points): 34 s on 16 vCPUs (AMD EPYC).", "r²SCAN+rVV10 single point (60 atoms, 60 k-points): 59 s on 16 vCPUs (Intel Xeon).", "Together these used 25 vCPU-minutes."]}}